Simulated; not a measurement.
{"formula": "Y2MnCo3", "space_group": "P6_3/mmc", "property": "optical response and colour of a metal", "method": {"name": "r²SCAN", "program": "dft", "known_error": "In our tests on 21 metals, its reflectance near 633 nm missed the measured one by 4 percentage points in the median, but by 19 to 28 in copper, TiN and AuAl₂, and in an earlier test by 38 in VN."}, "notes": ["The spectrum is that of independent particles, without local fields or spin–orbit coupling. The free electrons' damping isn't calculated, but taken as 0.1 eV. The transitions between bands are smeared by 0.1 eV, and their lifetimes, which would smooth peaks and dips, are left out.", "A reflectance is a flat surface's at normal incidence, and the colour is that of its mirror reflection in daylight. They and ε are means over polarisations. The film is free-standing and has that mean ε, and the sunlight is AM1.5G. The sphere is far smaller than the wavelength, and a value for a range is a mean over photon energy.", "These are the figures of the magnetic order that is given, and can change much with that order. The plasma energy and colour can be far off if the moments are false.", "The lowest plasmon is taken as the first energy at which ε₁ rises through zero with an ε₂ under 2, or under 5 if that zero is sharp. The strongest peak of energy loss can lie far higher. Over 8 eV ε₁ often grazes zero, so the plasmon can be many eV wide, and another zero could have counted. Its energy hasn't been tested against measurement.", "The remaining notes are on the crystal's structure and ground state.", "r²SCAN puts the magnetic metals Cr, Fe and Co too low in energy beside many of their compounds, so one that has been made can seem unstable, most of all where that element is among its competing phases.", "r²SCAN can give a metal moments that are too large, or that the real one lacks, and can choose the wrong order."], "structure": {"cell": {"a": 5.13, "c": 8.647}, "sites": [["Y", "4f", "1/3", "2/3", 0.0665], ["Mn", "2a", 0, 0, 0], ["Co", "6h", 0.8327, 0.6654, 0.25]], "relaxed_in": "r²SCAN", "starting_structure": "a calculated one from the Alexandria database"}, "values": {"unscreened_plasma_energy_of_free_electrons_eV": 3.13, "polarisation_of_plasmon_and_onset": "none, as they are those of the mean ε", "lowest_plasmon_eV": 14.13, "interband_onset_eV": null, "reflectance_percent": {"450 nm": 56, "550 nm": 57, "633 nm": 59, "650 nm": 60}, "permittivity_at_633_nm": {"ε1": -4.0, "ε2": 21}, "interband_ε2": {"0.5 eV": 52, "0.75 eV": 55, "1 eV": 41, "1.25 eV": 38, "1.5 eV": 29, "2 eV": 21, "3 eV": 12, "5 eV": 6.0}, "plasmonic_quality_−ε1/ε2_at_633_nm": 0.19, "colour_CIELAB": {"L*": 80, "a*": 0, "b*": 1, "C*": 1}, "sunlight_absorbed_by_an_opaque_piece_percent": 40, "daylight_through_a_10_nm_film_percent": 21, "width_of_hyperbolic_range_eV": 0.0, "absorption_of_a_small_sphere_in_water_um2_per_um3": {"400 to 700 nm": 16, "700 to 1350 nm": 4.3}, "mean_interband_ε2_from_800_to_2500_nm": 43}, "ground_state": {"method": "r²SCAN", "program": "dft", "energy_above_hull_meV_per_atom": 74, "magnetic_order": "ferromagnetic"}, "notes_on_the_results": {"notes": ["The free electrons' plasma energy is 3.13 eV (3.1 across c and 3.2 along c). The mean ε₁ first rises through zero at 0.49 eV, but with an ε₂ of 61 that is too damped to count as a plasmon. The lowest zero that is sharp, or has little loss, is the plasmon at 14.13 eV.", "The mean ε₂ of the transitions between bands is already over 1 at 0.3 eV, the lowest energy that is looked at, so no onset is given. A clear window, in which it stays under 1 just above the plasmon, is looked for only where the plasmon lies under 5 eV.", "At 633 nm, depending on the polarisation, it reflects 60% across c and 55% along c, a contrast of 5 points.", "The absorption of a small sphere of it in water has no strong, clear peak between 0.5 and 5 eV, but rises to 87 μm² per μm³ by 5 eV. The sphere's plasmon needs ε₁ near −3.5 and a small ε₂.", "From 1.28 eV to 1.79 eV, ε₁ is negative for one polarisation and positive for another, and that is the widest of several such stretches. But to count as hyperbolic it has to be larger in size than ε₂ in both, and no such range is 0.05 eV wide. Within that stretch it comes nearest at 1.62 eV, where ε is −4.6 + 31i across c and 3.9 + 26i along c."]}, "run_times": {"this_property": ["r²SCAN single point with independent-particle optics (12 atoms, 600 k-points, 216 bands, k·p interpolation between the k-points, spin-polarised): 3.8 min on 16 vCPUs (Intel Xeon)."]}}